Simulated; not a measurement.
{"formula": "HfTa3Ni2", "space_group": "Fmm2", "property": "electric field gradients and quadrupole couplings", "method": {"name": "r²SCAN", "program": "our DFT code", "known_error": "In our tests on 74 crystals, 83 quadrupole couplings of various elements lay typically 10% from the measured ones, and within 25% four times in five, though small ones can be far off."}, "notes": ["The gradients are for atoms at rest. Vzz is the tensor's principal value of largest size. A coupling is the size of eQVzz/h, for the isotope's tabulated quadrupole moment Q (Stone, IAEA, INDC(NDS)-0833, 2021). A site's number counts its element's sites in the structure's order.", "Spin–orbit coupling is left out, which can move the gradients at and beside Hf and Ta. In our tests it moved some heavy elements' by next to nothing, and Bi's in Bi₂Se₃ by over half.", "The gradient at Ni is less sure than the known error says. In our repeats of gradients over 0.3 × 10²¹ V/m² that passed our other checks, our DFT code's and VASP's sizes differed by over a quarter at 17 of 48 sites of Ni and 12 of 44 of Ir, against 4% of all others."], "caution": "Some of these results are doubtful; see the notes after them.", "structure": {"cell": {"a": 4.904, "b": 8.81, "c": 8.834}, "sites": [["Hf", "4a", 0, 0, 0], ["Ta", "4a", 0, 0, 0.3183], ["Ta", "8c", 0, 0.1596, 0.6594], ["Ni", "8b", 0.25, 0.25, 0.4079]], "relaxed_in": "r²SCAN", "starting_structure": "a calculated one from the Open Quantum Materials Database"}, "values": {"sites": {"Hf": {"Vzz_1e21_V_per_m2": -13.1, "asymmetry": 0.96, "Vzz_axis": "along b", "isotope": "177Hf", "quadrupole_coupling_size_MHz": 1070, "highest_NQR_line_MHz": 207}, "Ta1": {"Vzz_1e21_V_per_m2": -16.5, "asymmetry": 0.92, "isotope": "181Ta", "quadrupole_coupling_size_MHz": 1267, "highest_NQR_line_MHz": 247}, "Ta2": {"Vzz_1e21_V_per_m2": -4.49, "asymmetry": 0.89, "isotope": "181Ta", "quadrupole_coupling_size_MHz": 344, "highest_NQR_line_MHz": 67.4}, "Ni": {"Vzz_1e21_V_per_m2": 2.84, "asymmetry": 0.44, "isotope": "61Ni", "quadrupole_coupling_size_MHz": 11.1, "highest_NQR_line_MHz": 5.74}}}, "ground_state": {"method": "r²SCAN", "program": "our DFT code", "energy_above_hull_meV_per_atom": 45, "magnetic_order": "none"}, "notes_on_the_results": {"notes": ["At Ta1, Ta2 and Ni, a coarser mesh of k-points may change the gradient by up to a quarter, or by 0.04 × 10²¹ V/m² where it is small.", "Where the asymmetry is near 1, Vzz's sign and axis say little."]}, "run_times": {"this_property": ["Our DFT code, r²SCAN single point with electric field gradients, 2 runs (6 atoms): 29 s (13×13×13 k-mesh) and 83 s (17×17×17 k-mesh) on 16 vCPUs (Intel Xeon)."]}}